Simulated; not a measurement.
{"material": "amorphous Sb₄₁Ge₂₇Se₃₂", "family": "infrared chalcogenide glasses", "design": {"base": "Sb", "second": "Ge", "second_percent": 27, "third": "Se", "third_percent": 32, "fourth": null, "fourth_percent": 0}, "nominal_atomic_percent": {"Ge": 27.0, "Sb": 41.0, "Se": 32.0}, "method": "One cell of this glass, which learned potentials quenched from the melt and DFT then relaxed. One cell's values scatter about the glass's. The melts were cooled under a load, which was chosen to bring six trial glasses near their measured densities. So fast a quench leaves more disorder than a real glass has, and the composition may really crystallise or unmix. The cells were relaxed in r²SCAN+rVV10 at one k-point, without spin, first by VASP and then more tightly by our DFT code, which moved this cell's atoms by up to 0.03 Å. The density, the neighbours, the spectrum and HSE06's levels are our DFT code's, of the cells as it left them. The moduli, the formation energy and any dielectric constant are VASP's, of the cells as VASP had left them. A cell counts as relaxed if no force is over 0.15 eV/Å. A learned potential proposes how the ions follow a strain or a field, and directions in which it slides are pinned. That can leave one cell's modulus a fifth too high. The moduli are Voigt's averages, an upper bound. Neighbours are counted within 0.4 Å of the sum of their covalent radii but not across four-membered rings, and their means are over the atoms. The mean bond length averages each kind of bond's median. The formation energy is from the elements' crystals and molecules, whose runs had their own cutoff and k-meshes, with no correction. The electrons' responses are plain r²SCAN's. The spectrum is our DFT code's, of independent electrons on a 2×2×2 mesh, with the empty bands raised by HSE06's shift. Tauc's line is fitted where α is 100,000 to 400,000 per cm. The index is at 1550 nm, from that spectrum alone. The index leaves out the defects' absorption, below the Tauc gap or under 0.25 eV in r²SCAN. A nearly gapless cell's index can be a fifth from the others'. In plain r²SCAN this cell's gap is 0.33 eV at Γ, but 0.08 eV on the spectrum's mesh, so a gap at Γ overstates its band gap.", "check_against_measurements": {"summary": "Against measurements on chalcogenide films and glasses, this method's mean error, and its root-mean-square error in a change, were: density 3% low and 4% (32 cases, and 1 with no value); Young's modulus 14% low and 20% (32 cases); index 7% high and 11% (18 cases); dielectric constant κ 4% high and 24% (8 cases, and 2 with no value); Tauc gap 22% low and 29% (27 cases). Over amorphous materials of all sorts, they were 1% high and 2% for 50 bond lengths, and 1% high and 13% for 53 coordination numbers. Between like materials the Tauc gap did no better than predicting no change. There were too few cases to judge dielectric constant κ. No formation energy or thermal conductivity was compared. The check didn't have our DFT code's relaxation, spectra and levels, so the errors with those are untested.", "properties": {"density": {"bar": "met", "least_change_taken_as_resolved": "10%"}, "Young's modulus": {"bar": "missed, with an error in a change of 20%, against a bar of 13% and 44% for predicting no change", "least_change_taken_as_resolved": "22%"}, "refractive index": {"bar": "missed, with an error in a change of 11%, against a bar of 3.5% and 22% for predicting no change", "least_change_taken_as_resolved": "13%"}, "mean bond length": {"bar": "missed, with an error in a change of 2.7% among films, against a bar of 2% and 22% for predicting no change", "least_change_taken_as_resolved": "4%"}, "mean coordination number": {"bar": "missed, with an error in a change of 13% (15% among films), against a bar of 10% and 69% for predicting no change", "least_change_taken_as_resolved": "17%"}}, "failed": {"Tauc gap, between like materials": "an error in a change of 29%, against a bar of 9% and 24% for predicting no change"}}, "atoms_in_the_cell": {"Ge": 28, "Sb": 42, "Se": 33}, "density_g_per_cm3": 5.389, "youngs_modulus_gpa": null, "mean_coordination": 3.049, "mean_bond_length_angstrom": 2.645, "formation_energy_ev_per_atom": -0.006, "refractive_index": 4.523, "tauc_gap_ev": 0.341, "bulk_modulus_gpa": null, "shear_modulus_gpa": null, "hse06_gap_between_levels_at_gamma_ev": 0.484, "failures": ["It gave no response to a field. As VASP had left it, its gap in r²SCAN is under 0.25 eV, which is too narrow for a finite field."], "structure_from_the_learned_potential": {"cubic_cell_side_angstrom": 14.299, "positions_angstrom": {"Ge": [[5.615, 10.683, 6.79], [9.887, 7.907, 4.916], [3.047, 8.85, 5.009], [11.329, 12.827, 3.414], [6.631, 13.046, 0.846], [4.224, 10.103, 13.211], [6.837, 12.268, 5.144], [1.724, 3.019, 10.869], [5.866, 13.572, 3.226], [3.4, 10.658, 7.986], [9.734, 11.195, 2.388], [10.657, 13.775, 10.298], [6.563, 10.835, 13.972], [6.326, 10.981, 10.262], [6.674, 8.836, 2.764], [10.062, 5.279, 11.277], [2.4, 6.104, 9.18], [8.582, 4.803, 13.209], [12.942, 7.918, 10.849], [6.807, 1.476, 3.834], [0.294, 3.765, 0.32], [10.406, 0.234, 4.899], [11.95, 5.045, 3.606], [13.177, 5.762, 14.1], [0.307, 7.736, 0.213], [10.297, 12.624, 0.102], [3.09, 12.532, 9.657], [0.312, 2.139, 12.736]], "Sb": [[1.02, 11.398, 1.514], [9.29, 1.643, 2.891], [12.992, 8.24, 8.227], [3.156, 7.608, 13.983], [8.235, 6.264, 3.285], [10.956, 9.322, 11.898], [12.018, 1.682, 9.472], [2.297, 0.935, 4.986], [12.732, 5.337, 11.499], [7.864, 4.444, 6.689], [13.273, 9.651, 4.846], [14.192, 3.662, 4.252], [5.859, 5.268, 4.687], [3.343, 3.552, 6.646], [7.087, 7.094, 13.155], [10.163, 7.355, 7.824], [9.038, 7.613, 10.504], [1.102, 8.731, 11.502], [2.618, 12.291, 12.348], [9.62, 4.025, 4.444], [12.378, 1.548, 6.115], [9.791, 3.52, 9.29], [7.349, 2.243, 10.431], [0.141, 13.806, 6.308], [4.723, 4.193, 12.708], [2.727, 9.1, 2.349], [13.064, 9.971, 0.338], [1.0, 2.782, 8.249], [10.473, 11.149, 9.631], [2.077, 5.581, 3.369], [4.687, 1.436, 8.078], [8.661, 13.582, 6.729], [10.977, 6.185, 1.294], [0.938, 14.141, 13.958], [11.446, 9.153, 2.679], [7.076, 1.693, 6.479], [1.736, 8.61, 8.638], [3.214, 13.373, 2.953], [3.267, 1.016, 0.848], [11.98, 1.998, 12.417], [13.848, 12.247, 3.889], [12.993, 11.127, 8.318]], "Se": [[8.314, 14.225, 10.73], [7.133, 2.837, 13.043], [2.298, 10.986, 5.847], [4.09, 13.906, 6.339], [8.137, 9.366, 0.738], [2.427, 4.651, 0.857], [0.304, 7.413, 2.654], [3.904, 2.133, 11.287], [5.339, 8.569, 5.668], [12.13, 6.731, 5.217], [7.387, 10.129, 8.304], [9.988, 3.848, 0.572], [1.596, 0.001, 9.258], [1.776, 7.132, 5.905], [4.701, 9.389, 10.92], [5.446, 3.247, 3.061], [7.953, 11.115, 11.962], [8.239, 10.463, 4.26], [5.47, 6.664, 0.872], [11.848, 14.014, 1.387], [5.424, 13.165, 9.762], [5.954, 5.782, 11.104], [11.363, 5.029, 7.785], [0.288, 11.147, 11.773], [0.379, 5.307, 8.186], [14.141, 2.207, 2.115], [8.529, 0.021, 0.209], [4.916, 10.567, 2.277], [4.426, 5.215, 8.371], [11.853, 13.645, 12.387], [11.435, 10.944, 6.199], [2.093, 5.387, 11.498], [4.983, 13.999, 13.661]]}}, "structure_relaxed_by_dft": {"cubic_cell_side_angstrom": 14.431, "positions_angstrom": {"Ge": [[5.65, 10.899, 6.809], [10.086, 7.924, 4.979], [2.921, 9.022, 5.148], [11.349, 12.96, 3.347], [6.675, 13.19, 0.85], [4.234, 10.139, 13.49], [7.018, 12.389, 5.157], [1.802, 3.056, 10.943], [5.958, 13.678, 3.239], [3.441, 10.919, 8.089], [9.691, 11.297, 2.433], [10.74, 13.865, 10.524], [6.596, 10.998, 14.046], [6.338, 11.023, 10.366], [6.545, 8.547, 2.434], [10.091, 5.296, 11.299], [2.499, 6.202, 9.323], [8.654, 4.88, 13.265], [13.062, 8.04, 10.919], [6.838, 1.497, 3.833], [0.449, 3.904, 0.207], [10.495, 0.249, 4.859], [12.032, 4.902, 3.645], [13.217, 5.705, 14.166], [0.058, 7.729, 0.349], [10.415, 12.747, 0.113], [3.213, 12.722, 9.883], [0.422, 2.144, 12.822]], "Sb": [[1.024, 11.387, 1.473], [9.32, 1.641, 2.87], [13.266, 8.456, 8.289], [2.718, 7.551, 14.141], [8.391, 6.337, 3.409], [10.982, 9.363, 11.938], [12.06, 1.682, 9.723], [2.47, 0.818, 4.937], [12.781, 5.413, 11.523], [7.922, 4.329, 6.737], [13.27, 9.8, 4.914], [14.297, 3.602, 4.292], [5.989, 5.281, 4.693], [3.256, 3.555, 6.736], [7.198, 7.191, 13.184], [10.508, 7.389, 7.863], [9.164, 7.66, 10.445], [1.127, 8.884, 11.576], [2.736, 12.39, 12.535], [9.649, 3.98, 4.461], [12.62, 1.583, 5.869], [9.817, 3.48, 9.352], [7.494, 2.136, 10.615], [0.153, 13.931, 6.057], [4.824, 4.275, 12.799], [2.669, 9.007, 2.439], [13.119, 10.064, 0.387], [0.893, 2.961, 8.322], [10.603, 11.258, 9.7], [2.164, 5.84, 3.574], [4.426, 1.386, 8.281], [8.724, 13.876, 6.748], [11.102, 6.041, 1.328], [1.032, 14.225, 14.044], [11.453, 9.27, 2.712], [6.926, 1.68, 6.514], [1.902, 8.75, 8.81], [3.322, 13.38, 2.926], [3.293, 1.009, 0.922], [12.154, 1.946, 12.598], [13.92, 12.311, 3.764], [13.169, 11.326, 8.499]], "Se": [[8.401, 14.229, 10.938], [7.207, 2.897, 13.157], [2.058, 11.101, 6.072], [4.141, 13.972, 6.452], [8.122, 9.488, 0.731], [2.532, 4.992, 0.797], [0.114, 7.387, 2.744], [4.023, 2.239, 11.388], [5.207, 8.742, 5.806], [12.247, 6.701, 5.143], [7.339, 10.171, 8.388], [9.945, 3.861, 0.55], [2.017, 0.273, 9.372], [1.739, 7.114, 5.875], [4.664, 9.51, 11.126], [5.534, 3.307, 3.006], [7.998, 11.111, 12.052], [8.396, 10.59, 4.423], [5.561, 6.785, 0.748], [11.956, 14.203, 1.378], [5.562, 13.268, 9.95], [6.036, 5.874, 11.178], [11.661, 5.133, 8.099], [0.4, 11.342, 11.769], [0.394, 5.474, 8.42], [0.143, 2.325, 2.028], [8.61, 0.012, 0.28], [4.87, 10.426, 2.27], [4.44, 5.166, 8.435], [12.02, 13.721, 12.566], [11.637, 11.279, 6.339], [2.167, 5.439, 11.624], [5.081, 14.285, 13.804]]}}, "structure_as_vasp_had_left_it": {"cubic_cell_side_angstrom": 14.441, "positions_angstrom": {"Ge": [[5.661, 10.899, 6.802], [10.1, 7.942, 4.99], [2.932, 9.017, 5.149], [11.367, 12.976, 3.348], [6.678, 13.202, 0.846], [4.245, 10.147, 13.499], [7.026, 12.396, 5.156], [1.794, 3.048, 10.945], [5.966, 13.686, 3.238], [3.455, 10.913, 8.092], [9.719, 11.304, 2.43], [10.743, 13.878, 10.53], [6.606, 11.009, 14.048], [6.341, 11.032, 10.362], [6.556, 8.557, 2.435], [10.094, 5.306, 11.317], [2.481, 6.194, 9.323], [8.652, 4.885, 13.284], [13.07, 8.049, 10.937], [6.846, 1.496, 3.836], [0.449, 3.903, 0.213], [10.507, 0.248, 4.87], [12.042, 4.907, 3.655], [13.223, 5.709, 14.189], [0.063, 7.739, 0.344], [10.421, 12.758, 0.111], [3.211, 12.724, 9.886], [0.416, 2.142, 12.834]], "Sb": [[1.027, 11.411, 1.464], [9.334, 1.645, 2.872], [13.285, 8.462, 8.3], [2.73, 7.576, 14.134], [8.391, 6.356, 3.417], [10.985, 9.379, 11.956], [12.066, 1.69, 9.725], [2.481, 0.813, 4.943], [12.79, 5.413, 11.539], [7.918, 4.333, 6.751], [13.29, 9.798, 4.923], [14.317, 3.605, 4.301], [5.985, 5.284, 4.698], [3.246, 3.554, 6.723], [7.2, 7.202, 13.193], [10.512, 7.397, 7.869], [9.16, 7.672, 10.457], [1.135, 8.893, 11.586], [2.754, 12.404, 12.551], [9.651, 3.988, 4.472], [12.634, 1.586, 5.885], [9.809, 3.486, 9.369], [7.482, 2.14, 10.633], [0.16, 13.935, 6.071], [4.81, 4.285, 12.811], [2.669, 9.019, 2.44], [13.127, 10.081, 0.375], [0.882, 2.944, 8.319], [10.609, 11.265, 9.698], [2.179, 5.84, 3.559], [4.423, 1.388, 8.286], [8.732, 13.878, 6.76], [11.096, 6.053, 1.337], [1.028, 14.228, 14.062], [11.472, 9.266, 2.708], [6.925, 1.675, 6.523], [1.898, 8.747, 8.809], [3.326, 13.379, 2.924], [3.293, 1.017, 0.927], [12.154, 1.946, 12.611], [13.937, 12.318, 3.77], [13.19, 11.342, 8.51]], "Se": [[8.403, 14.242, 10.961], [7.196, 2.904, 13.178], [2.069, 11.097, 6.072], [4.149, 13.968, 6.462], [8.134, 9.497, 0.724], [2.53, 5.002, 0.799], [0.131, 7.406, 2.744], [4.021, 2.239, 11.395], [5.223, 8.735, 5.798], [12.268, 6.714, 5.148], [7.353, 10.177, 8.388], [9.945, 3.862, 0.559], [2.015, 0.27, 9.375], [1.745, 7.113, 5.879], [4.67, 9.515, 11.131], [5.536, 3.305, 3.007], [8.005, 11.12, 12.049], [8.42, 10.606, 4.422], [5.56, 6.793, 0.753], [11.963, 14.223, 1.375], [5.566, 13.28, 9.95], [6.03, 5.882, 11.187], [11.649, 5.13, 8.095], [0.409, 11.354, 11.782], [0.375, 5.464, 8.414], [0.149, 2.316, 2.035], [8.617, 0.02, 0.287], [4.879, 10.437, 2.268], [4.427, 5.161, 8.442], [12.033, 13.727, 12.57], [11.656, 11.291, 6.346], [2.152, 5.438, 11.628], [5.081, 14.297, 13.808]]}}, "notes_on_the_results": {"why_null": "Values of youngs_modulus_gpa, bulk_modulus_gpa and shear_modulus_gpa that aren't known to be sound are left out."}, "run_times": ["melt and quench on a learned NEP in LAMMPS, and an anneal on PET-MAD-S 1.6, 6 runs (97 to 103 atoms): 862 to 1,410 s each on 4 vCPUs (AMD EPYC).", "r²SCAN+rVV10 relaxation in our DFT code, 6 runs (97 to 103 atoms): 55 to 104 s each on 8 vCPUs (AMD EPYC).", "r²SCAN optical spectrum and HSE06 levels in our DFT code, 6 runs (97 to 103 atoms): 113 to 257 s each on 16 vCPUs (AMD EPYC, Intel Xeon)."]}